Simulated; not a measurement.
{"formula": "C19H16FeOS", "space_group": "P1", "property": "refractive index and optical absorption", "method": {"name": "r²SCAN+rVV10 by independent particles, moved to HSE06's gap, without excitons, local fields, phonons or spin–orbit coupling", "program": "dft"}, "notes": ["The onsets rest on HSE06's gap, which is too narrow in such crystals, and leave out excitons, which lower a real edge and so take back much of that error, or reverse it. In our two tests, that gap lay 0.3 and 0.4 eV above the measured edge of absorption.", "Coordinates of k are in the reciprocal axes of the conventional cell.", "The remaining notes are on the crystal's structure and ground state.", "In a crystal of molecules, the gap in r²SCAN+rVV10 was typically 35 to 45% narrower than by G₀W₀ in our tests."], "caution": "Some of these results are doubtful; see the notes after them.", "structure": {"cell": {"a": 7.379, "b": 9.562, "c": 11.251, "alpha": 96.63, "beta": 103.26, "gamma": 109.25}, "sites": [["Fe", "1a", -0.0061, -0.0018, -0.0028], ["Fe", "1a", 0.287, 0.5421, 0.5981], ["H", "1a", 0.0506, 0.6987, 0.6554], ["H", "1a", 0.0943, 0.3533, 0.3637], ["H", "1a", 0.1308, 0.2775, 0.1582], ["H", "1a", 0.1517, 0.2773, 0.6859], ["H", "1a", 0.1372, 0.6497, 0.3925], ["H", "1a", 0.1661, 0.7332, 0.075], ["H", "1a", 0.1821, 0.9724, 0.6544], ["H", "1a", 0.2068, 0.6147, 0.181], ["H", "1a", 0.3113, 0.2043, 0.9357], ["H", "1a", 0.3328, 0.936, 0.9781], ["H", "1a", 0.4014, 0.7903, 0.1912], ["H", "1a", 0.4133, 0.7672, 0.8154], ["H", "1a", 0.4366, 0.3378, 0.4945], ["H", "1a", 0.4777, 0.1524, 0.1467], ["H", "1a", 0.5043, 0.8143, 0.5451], ["H", "1a", 0.4919, 0.603, 0.2744], ["H", "1a", 0.5446, 0.0653, 0.7514], ["H", "1a", 0.6268, 0.4131, 0.7109], ["H", "1a", 0.6144, 0.8509, 0.0247], ["H", "1a", 0.6913, 0.6228, 0.61], ["H", "1a", 0.7197, 0.8506, 0.7644], ["H", "1a", 0.7608, 0.5098, 0.3441], ["H", "1a", 0.7231, 0.8498, 0.4057], ["H", "1a", 0.7825, 0.1486, 0.6262], ["H", "1a", 0.7386, 0.15, 0.0233], ["H", "1a", 0.9218, 0.4234, 0.1946], ["H", "1a", 0.8941, 0.7776, 0.4918], ["H", "1a", 0.8789, 0.9509, 0.558], ["H", "1a", 0.8836, 0.3958, 0.5742], ["H", "1a", 0.9233, 0.7952, 0.1604], ["H", "1a", 0.933, 0.1524, 0.8086], ["H", "1a", 0.9677, 0.7188, 0.8716], ["C", "1a", 0.0089, 0.8376, 0.8693], ["C", "1a", 0.0272, 0.4574, 0.6423], ["C", "1a", 0.033, 0.1603, 0.1427], ["C", "1a", 0.0948, 0.0438, 0.1875], ["C", "1a", 0.1154, 0.6179, 0.6846], ["C", "1a", 0.1675, 0.395, 0.7001], ["C", "1a", 0.1913, 0.0945, 0.9033], ["C", "1a", 0.2025, 0.9529, 0.9251], ["C", "1a", 0.2056, 0.0048, 0.4714], ["C", "1a", 0.2273, 0.4494, 0.4153], ["C", "1a", 0.2498, 0.6054, 0.4313], ["C", "1a", 0.2762, 0.6939, 0.1273], ["C", "1a", 0.2816, 0.0081, 0.5972], ["C", "1a", 0.2942, 0.0704, 0.2699], ["C", "1a", 0.3087, 0.6546, 0.7687], ["C", "1a", 0.3374, 0.0542, 0.3982], ["C", "1a", 0.3422, 0.5172, 0.7795], ["C", "1a", 0.4092, 0.4409, 0.486], ["C", "1a", 0.4454, 0.6931, 0.5123], ["C", "1a", 0.4663, 0.127, 0.2362], ["C", "1a", 0.4869, 0.5678, 0.0811], ["C", "1a", 0.4889, 0.0611, 0.6525], ["C", "1a", 0.5165, 0.4962, 0.8582], ["C", "1a", 0.5437, 0.5914, 0.5462], ["C", "1a", 0.5448, 0.103, 0.457], ["C", "1a", 0.557, 0.5654, 0.2062], ["C", "1a", 0.5699, 0.5137, 0.9924], ["C", "1a", 0.6225, 0.1079, 0.5836], ["C", "1a", 0.637, 0.44, 0.8086], ["C", "1a", 0.7124, 0.5131, 0.2462], ["C", "1a", 0.7295, 0.4653, 0.0377], ["C", "1a", 0.7613, 0.9347, 0.0727], ["C", "1a", 0.8022, 0.4643, 0.1636], ["C", "1a", 0.8269, 0.0928, 0.0724], ["C", "1a", 0.8699, 0.8803, 0.4715], ["C", "1a", 0.8776, 0.9075, 0.8119], ["C", "1a", 0.9259, 0.9045, 0.1429], ["C", "1a", 0.9903, 0.0663, 0.8336], ["O", "1a", 0.0091, 0.9585, 0.4111], ["O", "1a", 0.3424, 0.6219, 0.037], ["S", "1a", 0.6812, 0.1602, 0.3531], ["S", "1a", 0.816, 0.4074, 0.9173]], "relaxed_in": "r²SCAN+rVV10", "starting_structure": "a measured one from the Crystallography Open Database"}, "values": {"refractive_index_at_long_wavelengths": 1.85, "electronic_permittivity": 3.43, "refractive_index_at_589_nm": 1.9, "refractive_index_at_589_nm_by_polarisation": {"perpendicular to the ac plane": 1.72, "at 31° from a": 1.92, "at 18° from c": 2.05}, "birefringence_at_long_wavelengths": 0.277, "birefringence_at_589_nm": 0.324, "abbe_number": 24, "onset_of_direct_absorption_at_1_per_μm_eV": 3.93, "onset_above_band_gap_eV": 0.03, "onset_of_direct_absorption_at_10_per_μm_eV": 4.56, "direct_absorption_at_589_nm_per_μm": 0, "efficiency_of_an_ideal_solar_cell_0.5_μm_thick_by_direct_absorption_percent": 0.1}, "ground_state": {"method": "r²SCAN+rVV10", "program": "dft", "energy_above_hull_meV_per_atom": 226, "magnetic_order": "none"}, "notes_on_the_results": {"notes": ["The shift to HSE06's gap, of 1.17 eV, is probably set by d or f levels. It would then be false for the other transitions, and this spectrum far from the real one.", "Every transition is moved up by 1.17 eV, which makes the least direct gap 3.90 eV, as in HSE06. That is also its band gap.", "The transition across r²SCAN+rVV10's least direct gap, at the zone-boundary point k = (0.5, 0, 0), is weak: its Kane energy 2|p|²/m is 0.04 eV, as a mean over polarisations. That is summed over the 2 transitions within about 0.03 eV of the lowest. The first transition at that point whose mean Kane energy is 1 eV or more lies 0.69 eV higher.", "Some polarisation reaches 1 per μm at 3.90 eV, and at 4.06 eV all of them do, a spread of 0.15 eV. The first polarisation lies at 21° from a and the last at 22° from c, 71° apart.", "Up to 11 eV, the mean ε₂, smoothed by 0.1 eV, has 5 peaks, of which the lowest in energy and the most prominent are 0.26 at 4.1 eV, 2.8 at 4.7 eV, 6.2 at 6.4 eV and 3.2 at 8.7 eV.", "If this gap lies between the filled and the empty d levels of Fe, HSE06 may overstate it, since in pyrite it sets such levels over 1 eV farther apart than GW does (Zhang and Jiang, 2021, Front. Chem. 9, 747972). The onsets would then be too high, and the index too low."], "on_the_method": {"known_error": "In our test on pyrite, in which so large a shift was set by d levels, this method put the edge of absorption over 1 eV too high."}}, "run_times": {"this_property": ["HSE06 single point with band energies (76 atoms, 12 k-points, bands at 7 k-points): 1.8 min on 32 vCPUs (Intel Xeon).", "r²SCAN+rVV10 single point with independent-particle optics (76 atoms, 24 k-points, 307 bands, k·p interpolation between the k-points): 87 s on 16 vCPUs (AMD EPYC).", "r²SCAN+rVV10 single point with independent-particle optics (76 atoms, 24 k-points, 1 k-point for the optics, 115 empty bands): 2.2 min on 16 vCPUs (Intel Xeon).", "Together these used 1.9 vCPU-hours."]}}